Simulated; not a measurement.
{"formula": "EuRh2Ge2", "space_group": "I4/mmm", "property": "Bader charges", "method": {"name": "r²SCAN, with Bader's analysis of the density", "program": "our DFT code", "known_error": "In our tests on over 100 crystals, our DFT code's and VASP's mean charges of an element differed by 0.01 e in the median, and by about 0.3 e at most, in perchlorates, where our DFT code's match a calculation with all the electrons."}, "notes": ["A Bader charge is not an oxidation state: in a salt it's usually smaller, and in an alloy it also counts how the atoms share the space.", "Our own script averages the atoms' charges, and gives any maximum of the density on a bond between two like atoms of a non-metal or metalloid to those atoms.", "Electrons between the atoms, as in an electride, count as an atom's unless the density has a maximum there.", "The remaining notes are on the crystal's structure and ground state.", "r²SCAN puts Eu's filled 4f levels too high, which narrows the gap of a compound of divalent Eu or closes it, and its volume can be 5% too small.", "r²SCAN can choose the wrong magnetic order in a metal."], "caution": "The crystal's structure or ground state is in some doubt; see the notes after the results.", "values": {"mean_charges_e": {"Eu": 1.4, "Rh": -0.61, "Ge": -0.09}, "mean_basin_volumes_Å3": {"Eu": 18.8, "Rh": 18.9, "Ge": 17.5}}, "structure": {"cell": {"a": 4.163, "c": 10.589}, "sites": [["Eu", "2a", 0, 0, 0], ["Rh", "4d", 0, 0.5, 0.25], ["Ge", "4e", 0, 0, 0.3715]], "relaxed_in": "r²SCAN", "starting_structure": "a calculated one from the Materials Project"}, "ground_state": {"method": "r²SCAN", "program": "our DFT code", "energy_above_hull_meV_per_atom": 0, "magnetic_order": "ferromagnetic", "kind_of_order_is_decided_in_this_method": false}, "notes_on_the_results": {"notes": ["The remaining notes are on the crystal's structure and ground state.", "The magnetic order is undecided, since the lowest states are too close to rank with confidence."]}, "run_times": {"this_property": ["Our DFT code, r²SCAN single point with Bader charges (5 atoms, 972 k-points, spin-polarised): 59 s on 4 vCPUs (AMD EPYC)."]}}